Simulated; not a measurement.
{"material": "amorphous Ge₃₉Sb₂₃S₃₈", "nominal_atomic_percent": {"Ge": 39.0, "S": 38.0, "Sb": 23.0}, "how_its_cells_were_made": "A learned potential (a NEP) cooled 6 melts of about 100 atoms (starting temperature 1200 K) at 0.7 K/ps, under 0.3 GPa, and another, PET-MAD, annealed them. VASP, in r²SCAN+rVV10 without spin, then relaxed each glass's atoms and volume at 0 K. The melts were cooled under a load, which was chosen to bring six trial glasses near their measured densities. So fast a quench leaves more disorder than a real glass has, and the composition may really crystallise or unmix.", "cell": "Number 2 of 6. One cell's values scatter about the glass's.", "atoms_in_the_cell": {"Ge": 40, "S": 39, "Sb": 24}, "structure": {"method": "A learned potential's quench, last relaxed in r²SCAN+rVV10 by our DFT code.", "cubic_cell_side_angstrom": 13.887, "positions_angstrom": {"Ge": [[5.59, 0.11, 11.5], [8.32, 12.65, 7.64], [11.57, 8.61, 12.43], [5.64, 4.82, 8.79], [13.08, 13.37, 10.16], [4.17, 8.9, 4.55], [4.12, 2.69, 8.88], [5.97, 2.68, 1.93], [0.82, 13.52, 2.0], [11.16, 1.93, 0.3], [9.59, 2.39, 10.4], [9.48, 7.42, 8.2], [6.0, 5.37, 0.13], [7.79, 0.46, 3.93], [13.34, 12.57, 6.09], [4.33, 6.89, 3.16], [1.33, 6.0, 5.74], [11.19, 6.5, 6.57], [8.74, 12.91, 13.08], [5.76, 7.07, 12.25], [5.17, 3.64, 5.49], [12.28, 8.68, 6.07], [0.82, 8.45, 5.86], [0.69, 1.69, 7.44], [4.81, 10.85, 8.15], [9.75, 7.95, 3.74], [13.56, 1.48, 0.84], [7.21, 8.53, 7.47], [10.53, 6.36, 12.04], [9.68, 11.54, 5.93], [11.72, 10.95, 11.83], [10.66, 7.21, 1.56], [10.05, 1.45, 3.91], [13.61, 10.67, 0.78], [3.73, 11.28, 10.48], [8.7, 6.29, 10.25], [12.5, 4.41, 2.98], [8.25, 9.52, 13.77], [2.4, 0.0, 12.77], [2.16, 5.43, 9.68]], "S": [[11.07, 9.26, 0.72], [2.68, 5.36, 7.46], [2.82, 9.5, 11.46], [12.36, 12.24, 13.49], [7.47, 8.02, 11.09], [7.67, 0.67, 12.02], [0.38, 3.32, 2.01], [11.23, 0.72, 7.16], [5.54, 11.78, 11.71], [6.16, 0.5, 2.35], [2.96, 1.84, 7.11], [3.77, 3.04, 1.69], [6.71, 8.84, 1.52], [11.27, 2.69, 12.13], [2.35, 13.1, 10.68], [4.34, 1.08, 13.05], [13.69, 7.9, 12.41], [2.57, 3.24, 10.4], [11.69, 9.11, 3.96], [13.26, 11.07, 10.26], [7.04, 3.36, 0.07], [9.39, 6.08, 0.08], [11.05, 3.67, 9.05], [7.46, 4.4, 10.18], [6.75, 3.86, 3.67], [0.45, 13.35, 8.12], [5.45, 0.89, 9.41], [12.73, 6.33, 1.75], [0.85, 1.62, 12.8], [13.3, 11.98, 2.76], [9.71, 6.04, 4.89], [1.79, 9.2, 7.72], [10.57, 9.02, 9.31], [6.43, 5.25, 6.74], [7.11, 10.77, 8.6], [9.59, 11.66, 11.39], [7.58, 11.63, 0.56], [2.11, 12.34, 0.5], [9.78, 0.23, 0.75]], "Sb": [[3.45, 4.67, 13.71], [1.82, 9.69, 3.67], [10.34, 13.67, 9.29], [12.96, 4.54, 5.75], [4.48, 9.11, 13.45], [13.06, 5.48, 12.37], [5.78, 10.91, 3.89], [4.77, 12.54, 6.11], [2.74, 7.23, 1.04], [9.86, 12.62, 3.52], [2.98, 4.79, 4.02], [9.63, 2.4, 6.35], [13.36, 2.87, 9.62], [7.06, 0.92, 6.47], [6.86, 6.45, 2.44], [13.42, 5.7, 9.5], [4.18, 8.39, 7.23], [13.57, 1.22, 4.98], [11.58, 10.72, 7.63], [2.33, 0.65, 3.89], [10.13, 3.46, 2.21], [8.03, 9.62, 5.12], [2.08, 12.03, 5.28], [4.37, 6.86, 10.01]]}}, "density": {"method": "The volume that VASP's r²SCAN+rVV10 gave after the learned potential's quench.", "known_error": "It was about 4% under the measured density in 32 chalcogenide glasses and films.", "g_per_cm3": 4.39}, "thermal_conductivity": {"method": "Calculated by the harmonic theory of Allen and Feldman, in r²SCAN+rVV10 without spin, by our plane-wave PAW DFT code. That relaxed the cell's atoms again at its volume, to 0.003 eV/Å, and found its force constants by perturbation theory, at 300 eV and Γ. They were interpolated to 4×4×4 wavevectors, with the long-ranged forces of the Born charges. A mode's diffusivity sums its couplings to the others by the heat flux, and we gave that sum's delta function a Gaussian's standard deviation of 0.48 meV, which is four spacings of the lower half of the modes. The modes have Bose–Einstein statistics, and the structure is frozen at every temperature. Anharmonicity, the long free paths of sound waves, any electrons' heat and a film's interfaces are left out.", "known_error": "It usually reads low, and it failed its check on changes. For about 35 chalcogenide glasses and films at room temperature, it gave a median of about 0.75 of the measured value, and 0.6 to 1.15 for eight in ten. Most bulk selenides read about 0.7, as did Ge₂Sb₂Te₅, the best-measured film, while one laboratory's films and two Te-rich glasses mostly read high. It followed the changes among bulk Ge–Ga–Se glasses, but among like tellurides it did worse than assuming none. Other temperatures are unchecked, and many such glasses soften or crystallise below 600 K.", "at_300_k_w_per_m_k": 0.203, "along_x_y_and_z_at_300_k_w_per_m_k": [0.197, 0.192, 0.22], "by_temperature_w_per_m_k": {"100 K": 0.175, "150 K": 0.19, "200 K": 0.197, "250 K": 0.201, "300 K": 0.203, "400 K": 0.205, "500 K": 0.207, "600 K": 0.207}}, "dielectric_response": {"method": "Perturbation theory in r²SCAN+rVV10 by our DFT code, on one shifted k-point, with the ions' part from the harmonic modes at Γ. One soft mode can dominate that part in a cell.", "known_error": "These weren't checked against measurements, and defect levels in a quenched cell's gap can inflate them. In 99 chalcogenide cells the electronic constant was a median 6% above that of a method in VASP, and the static one 9%. In this cell, the program warned that the k-points may be too few for this response.", "electronic_dielectric_constant": 14.2, "static_dielectric_constant": 22.8, "mean_born_charges_e": {"Ge": 1.76, "S": -2.2, "Sb": 0.63}}, "run_times": ["r²SCAN+rVV10 relaxation, perturbation theory with a field and Allen–Feldman sums in our DFT code (103 atoms): 791 s on 16 vCPUs (AMD EPYC)."]}